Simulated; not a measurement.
{"formula": "AlThSbO6", "space_group": "P312", "property": "refractive index and optical absorption", "method": {"name": "r²SCAN by independent particles, moved to HSE06's gap, without excitons, local fields, phonons or spin–orbit coupling", "program": "dft", "known_error": "In our tests on 54 crystals with direct gaps over 1.2 eV, it missed the refractive index measured below the gap by 3% on average, while Abbe numbers were about a quarter too high, and absorption near the edge was often only half the measured."}, "notes": ["If p, d or f levels of Sb form a band edge, spin–orbit coupling mixes them, which can brighten a weak or forbidden transition, though not one that parity forbids.", "Coordinates of k are in the reciprocal axes of the conventional cell.", "The remaining notes are on the crystal's structure and ground state.", "The gap in r²SCAN is typically 20 to 30% too narrow, by our tests."], "caution": "Some of these results are doubtful; see the notes after them.", "values": {"refractive_index_at_long_wavelengths": 1.88, "electronic_permittivity": 3.52, "refractive_index_at_589_nm": 1.9, "refractive_index_at_589_nm_by_polarisation": {"across c": 1.9, "along c": 1.89}, "birefringence_at_long_wavelengths": 0.01, "birefringence_at_589_nm": 0.01, "abbe_number": 52, "onset_of_direct_absorption_at_1_per_μm_eV": 6.03, "onset_above_band_gap_eV": 0.38, "onset_of_direct_absorption_at_10_per_μm_eV": 6.56, "direct_absorption_at_589_nm_per_μm": 0, "efficiency_of_an_ideal_solar_cell_0.5_μm_thick_by_direct_absorption_percent": 0.0}, "structure": {"cell": {"a": 5.091, "c": 5.036}, "sites": [["Al", "1a", 0, 0, 0], ["Th", "1d", "1/3", "2/3", 0.5], ["Sb", "1e", "2/3", "1/3", 0], ["O", "6l", 0.3241, 0.0276, 0.2145]], "relaxed_in": "r²SCAN", "starting_structure": "a calculated one, made by putting other elements into a structure from the Materials Project or the Crystallography Open Database and relaxing it with the learned potential PET-OMat"}, "ground_state": {"method": "r²SCAN", "program": "dft", "energy_above_hull_meV_per_atom": 22, "magnetic_order": "none"}, "notes_on_the_results": {"notes": ["Every transition is moved up by 1.08 eV, which makes the least direct gap 5.92 eV, as in HSE06. The band gap in HSE06 is 5.65 eV, and without phonons nothing is absorbed between the two.", "The transition across r²SCAN's least direct gap, at a point near k = (0.08, 0, 0), is weak: its Kane energy 2|p|²/m is 0.15 eV, as a mean over polarisations (0.20 across c and 0.06 along c). The first transition at that point whose mean Kane energy is 1 eV or more lies 0.47 eV higher.", "The polarisations' onsets lie close together: their spread, from where one reaches 1 per μm to where all do, is 0.03 eV.", "Up to 13 eV, the mean ε₂, smoothed by 0.1 eV, has peaks of 4.9 at 9.1 eV and 5.1 at 10.8 eV.", "Spin–orbit coupling, which is left out, narrows the least direct gap by 0.12 eV, and may move the onsets by as much.", "The onsets share the error of HSE06's gap. In our tests on crystals other than halides to which it gave 4 to 6 eV, HSE06 missed 14 measured band gaps by 0.4 eV on average, nearly always too narrow, and 28 edges of absorption by as much, either way."]}, "run_times": {"this_property": ["HSE06 single point with band energies (9 atoms, 4×4×4 k-mesh, bands at 1 k-point): 9 s on 16 vCPUs (AMD EPYC).", "r²SCAN single point with independent-particle optics (9 atoms, 150 k-points, 71 bands, k·p interpolation between the k-points): 57 s on 4 vCPUs (Intel Xeon).", "r²SCAN single point with independent-particle optics (9 atoms, 150 k-points, 1 k-point for the optics, 29 empty bands): 18 s on 4 vCPUs (Intel Xeon).", "Together these used 7.4 vCPU-minutes."]}}